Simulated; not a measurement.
{"material": "AlN with Ga on 16.7% of the cation sites and Y on 16.7% of the cation sites, stress-free", "wanted": "its permittivity, stiffness and piezoelectric constants", "series": ["AlN with 8 X on cation sites and 8 Y on cation sites, in a cell of 48 formula units, stress-free: the element X changes", "AlN with n Ga on cation sites and n Y on cation sites, in a cell of 48 formula units, stress-free: the number n changes", "AlN with 8 Ga on cation sites and 8 X on cation sites, in a cell of 48 formula units, stress-free: the element X changes"], "method": "Plane-wave PAW DFT in our DFT code, at 0 K, in a neutral periodic cell of 48 formula units, Al32Ga8Y8N48, with a smooth cutoff centred at 570 eV (510 in HSE06). Structures were searched with the learned potential PET-MAD, and relaxed on the forces of r²SCAN+rVV10. The cations are in one fixed quasi-random arrangement. The cell's a and c are relaxed, and it keeps its hexagonal shape. Values in r²SCAN, PBEsol, LDA and HSE06 are each relaxed again in that functional, on its own lattice. Gaps are between the last filled and the first empty level on four k-points that include Γ, after a search for lower electronic states. Optical permittivities and Born charges are by perturbation theory, on k-points that our DFT code refines. The ions' harmonic response, the stiffness and the Berry phases are by finite differences on the k-point (¼, ¼, ¼), and in HSE06 on those four points.", "definitions": "Permittivities are relative and at fixed strain, stiffnesses are at fixed field, and piezoelectric constants are the proper ones. All are those of one domain, with no part from moving walls, hopping defects or a change of phase. Axis 3 is c, from a cation to the anion that it bonds along c, and the tensors are averaged about it. d33f = e33/C33 and e31f = e31 − e33·C13/C33 are a clamped film's, kt² = e33²/(e33² + ε₀·ε33·C33), and the sound speed is the longitudinal one at open circuit. The effective polar frequency is that at which one vibration with all the Born charges' strength would give the ions' part of the permittivity. The shifts are means along axis 3, for a field or a strain along it, and linearity is tested only there. Coordinations are Hoppe's effective ones.", "known_errors": ["Mean errors of r²SCAN+rVV10 against measurements at room temperature, with marks that were set beforehand: undoped wurtzites' stiffness, 5% on 15 values (mark 10%); undoped wurtzites' piezoelectric constants, 17% on 6 values (mark 20%); undoped wurtzites' static permittivity, 8% on 5 values (mark 15%); AlScN's stiffness, 5% on 14 values (mark 10%) and 8% on 6 changes with doping (mark 50%); AlScN's piezoelectric constants e, 10% on 11 values (mark 20%) and 22% on 2 changes with doping (mark 50%); AlScN's piezoelectric constants d, 13% on 7 values (mark 30%); d33 in wurtzite alloys other than AlScN, 57% on 4 values (mark 30%), which misses; their gain in d33, 37% on 6 changes with doping (mark 50%); AlN alloys' coupling, 36% on 7 values (mark 30%) and 65% on 2 changes with doping (mark 50%), which misses; AlN alloys' sound speed, 6% on 5 values (mark 7%) and 20% on 3 changes with doping (mark 50%); AlN alloys' static permittivity, 19% on 8 values (mark 20%); wurtzites' optical permittivity, 12% on 11 values (mark 10%) and 37% on 5 changes with doping (mark 50%), which misses.", "For AlN and its alloys alone, the sizes were off by these amounts: static permittivity −35 to +15% (9 values); constants e −13 to +24% (14 values); constants d −22 to +28% (9 values); coupling −4 to +94% (7 values); stiffness −16 to +14% (19 values); optical permittivity −6 to −3% (3 values).", "Most alloys' measured values are films' or resonators', and laboratories differ by up to about half, so that error may not all be the method's. Strained films, GaN's piezoelectric constants and hosts other than AlN, GaN and ZnO weren't checked against measurements.", "Against denser k-meshes, in three alloys, the semilocal permittivities, stiffnesses and e33 moved by 0.2% at most, and the shears' e by under 2%.", "In 8 polar cells VASP, along our DFT code's patterns of shifts, differed on average by 12.6% in the ions' part of ε33, 1.2% in e33 and 0.3% in C33.", "In 12 nitride alloys, the standard deviation between two or three quasi-random arrangements was 0 to 8% in e33, 1 to 12% in d33f and 0 to 5% in ε33."], "phases": {"wurtzite": {"static_permittivity_33": {"r²SCAN+rVV10": 11.47, "r²SCAN": 11.52, "PBEsol": 12.23, "LDA": 11.92, "HSE06": 11.38}, "static_permittivity_11": {"r²SCAN+rVV10": 9.52, "r²SCAN": 9.54, "PBEsol": 10.06, "LDA": 9.84, "HSE06": 9.32}, "optical_permittivity_33": {"r²SCAN+rVV10": 5.03, "r²SCAN": 5.01, "PBEsol": 5.5, "LDA": 5.4, "HSE06": 4.83}, "optical_permittivity_11": {"r²SCAN+rVV10": 4.93, "r²SCAN": 4.91, "PBEsol": 5.37, "LDA": 5.29, "HSE06": 4.73}, "e33_C_per_m2": {"r²SCAN+rVV10": 1.67, "r²SCAN": 1.62, "PBEsol": 1.76, "LDA": 1.82, "HSE06": 1.7}, "e31_C_per_m2": {"r²SCAN+rVV10": -0.65, "r²SCAN": -0.62, "PBEsol": -0.66, "LDA": -0.7, "HSE06": -0.64}, "e15_C_per_m2": {"r²SCAN+rVV10": -0.39, "r²SCAN": -0.37, "PBEsol": -0.4, "LDA": -0.42, "HSE06": -0.38}, "d33_pm_per_V": {"r²SCAN+rVV10": 8.6, "r²SCAN": 8.2, "PBEsol": 10.1, "LDA": 10.0, "HSE06": 8.8}, "d31_pm_per_V": {"r²SCAN+rVV10": -3.7, "r²SCAN": -3.5, "PBEsol": -4.3, "LDA": -4.3, "HSE06": -3.7}, "d15_pm_per_V": {"r²SCAN+rVV10": -4.4, "r²SCAN": -4.1, "PBEsol": -4.8, "LDA": -4.9, "HSE06": -4.1}, "d33f_pm_per_V": {"r²SCAN+rVV10": 5.67, "r²SCAN": 5.52, "PBEsol": 6.49, "LDA": 6.4, "HSE06": 5.83}, "e31f_C_per_m2": {"r²SCAN+rVV10": -1.3, "r²SCAN": -1.24, "PBEsol": -1.4, "LDA": -1.47, "HSE06": -1.32}, "thickness_coupling_kt2_percent": {"r²SCAN+rVV10": 8.5, "r²SCAN": 8.1, "PBEsol": 9.5, "LDA": 9.9, "HSE06": 8.9}, "C33_GPa": {"r²SCAN+rVV10": 294, "r²SCAN": 293, "PBEsol": 271, "LDA": 284, "HSE06": 291}, "C11_GPa": {"r²SCAN+rVV10": 307, "r²SCAN": 306, "PBEsol": 289, "LDA": 303, "HSE06": 309}, "C12_GPa": {"r²SCAN+rVV10": 139, "r²SCAN": 136, "PBEsol": 134, "LDA": 142, "HSE06": 138}, "C13_GPa": {"r²SCAN+rVV10": 116, "r²SCAN": 113, "PBEsol": 114, "LDA": 121, "HSE06": 116}, "C44_GPa": {"r²SCAN+rVV10": 90, "r²SCAN": 91, "PBEsol": 84, "LDA": 87, "HSE06": 93}, "sound_speed_along_c_km_per_s": {"r²SCAN+rVV10": 8.76, "r²SCAN": 8.75, "PBEsol": 8.47, "LDA": 8.59, "HSE06": 8.74}, "gap_eV": {"r²SCAN+rVV10": 3.34, "r²SCAN": 3.36, "PBEsol": 2.77, "LDA": 2.95, "HSE06": 4.15}, "lattice_constants_A": {"r²SCAN+rVV10": [3.235, 5.113], "r²SCAN": [3.24, 5.122], "PBEsol": [3.241, 5.113], "LDA": [3.215, 5.071], "HSE06": [3.238, 5.108]}, "what_explains_them_in_r²SCAN+rVV10": {"c_over_a": 1.58, "mean_u": 0.3856, "least_and_most_buckling_of_a_column_A": [0.21, 0.7], "volume_per_cation_site_A3": 23.17, "density_g_per_cm3": 4.187, "by_element": {"Al": {"coordination": 4.0, "bond_A": 1.908, "bader_charge_e": 2.49, "born_charge_11_33_e": [2.59, 2.7], "shift_against_N_pm_per_MV_per_cm": 0.24, "shift_against_N_pm_per_percent_of_strain": 0.83}, "Ga": {"coordination": 4.0, "bond_A": 1.963, "bader_charge_e": 1.62, "born_charge_11_33_e": [2.6, 2.75], "shift_against_N_pm_per_MV_per_cm": 0.28, "shift_against_N_pm_per_percent_of_strain": 0.87}, "Y": {"coordination": 4.0, "bond_A": 2.205, "bader_charge_e": 1.97, "born_charge_11_33_e": [3.22, 3.36], "shift_against_N_pm_per_MV_per_cm": 0.44, "shift_against_N_pm_per_percent_of_strain": 2.47}, "N": {"coordination": 3.7, "bond_A": 1.935, "bader_charge_e": -2.26, "born_charge_11_33_e": [-2.7, -2.82]}}, "largest_shear_stress_that_the_held_shape_leaves_GPa": 0.5, "effective_polar_frequency_11_33_per_cm": [579, 511], "ions'_part_of_the_permittivity_33": {"linear": 6.44, "between fields of ±1 MV/cm": 6.43}, "with_the_ions_clamped": {"e33_C_per_m2": -0.57, "C33_GPa": 405}, "ions'_part_of_e33_C_per_m2": {"linear": 2.23, "between strains of ±0.5%": 2.24}}}}, "changes": {"from": "AlN, stress-free", "the wurtzite phase's static permittivity along c": {"r²SCAN+rVV10": 2.32, "r²SCAN": 2.35, "PBEsol": 2.44, "LDA": 2.39, "HSE06": 2.23, "methods_agree_on_the_sign": "yes"}, "the wurtzite phase's e33, in C/m²": {"r²SCAN+rVV10": 0.16, "r²SCAN": 0.16, "PBEsol": 0.17, "LDA": 0.18, "HSE06": 0.17, "methods_agree_on_the_sign": "yes"}, "the wurtzite phase's d33 with its plane clamped, in pm/V": {"r²SCAN+rVV10": 1.75, "r²SCAN": 1.71, "PBEsol": 2.01, "LDA": 1.97, "HSE06": 1.81, "methods_agree_on_the_sign": "yes"}, "the wurtzite phase's thickness coupling kt², in %": {"r²SCAN+rVV10": 1.7, "r²SCAN": 1.7, "PBEsol": 1.9, "LDA": 2.0, "HSE06": 1.8, "methods_agree_on_the_sign": "yes"}, "the wurtzite phase's C33, in GPa": {"r²SCAN+rVV10": -90, "r²SCAN": -91, "PBEsol": -83, "LDA": -87, "HSE06": -90, "methods_agree_on_the_sign": "yes"}}, "r²SCAN+rVV10_structure_of_the_wurtzite_phase": {"cell_A": [[9.706, 0.0, 0.0], [0.0, 11.208, 0.0], [0.0, 0.0, 10.225]], "fractional_positions": {"Al": "0.9958 0.0128 0.9989; 0.1674 0.2421 0.9992; 0.9978 0.1614 0.2489; 0.9946 0.0098 0.5013; 0.1568 0.2456 0.4985; 0.9991 0.1673 0.7505; 0.1713 0.4091 0.7514; 0.9990 0.6731 0.2615; 0.1640 0.9354 0.2559; 0.9915 0.4939 0.5142; 0.9916 0.6695 0.7470; 0.1640 0.9280 0.7525; 0.3337 0.1683 0.2566; 0.5088 0.3993 0.2521; 0.5123 0.2453 0.4981; 0.3384 0.4894 0.9989; 0.5020 0.7565 0.9926; 0.5002 0.9266 0.2514; 0.5064 0.7554 0.5114; 0.5009 0.9193 0.7485; 0.8308 0.2384 0.9941; 0.6720 0.1559 0.2571; 0.6720 0.9961 0.4998; 0.8322 0.2462 0.5082; 0.6732 0.1578 0.7445; 0.8238 0.4086 0.7460; 0.6590 0.5028 0.9907; 0.8420 0.9205 0.2501; 0.6722 0.5005 0.5130; 0.8288 0.7500 0.5083; 0.6675 0.6703 0.7507; 0.8343 0.9189 0.7489", "Ga": "0.1651 0.4069 0.2493; 0.3333 0.0030 0.0021; 0.3386 0.0110 0.5004; 0.3303 0.1655 0.7462; 0.5013 0.4194 0.7492; 0.3338 0.6667 0.7634; 0.6697 0.9939 0.0017; 0.8267 0.7579 0.9970", "Y": "0.9971 0.4898 0.9794; 0.1480 0.7633 0.9988; 0.1652 0.7630 0.4939; 0.5088 0.2500 0.9946; 0.3346 0.6631 0.2279; 0.3384 0.4886 0.4914; 0.8381 0.4110 0.2557; 0.6672 0.6729 0.2485", "N": "0.0001 0.0044 0.1868; 0.1628 0.2393 0.1893; 0.9913 0.1690 0.4383; 0.1377 0.4045 0.4405; 0.9973 0.0037 0.6890; 0.1608 0.2488 0.6852; 0.9996 0.1736 0.9376; 0.1917 0.3979 0.9342; 0.0226 0.5193 0.1925; 0.1496 0.7716 0.2301; 0.9758 0.6530 0.4471; 0.1629 0.9532 0.4381; 0.0001 0.4962 0.7066; 0.1620 0.7567 0.7211; 0.9727 0.6709 0.9238; 0.1588 0.9459 0.9340; 0.3339 0.0065 0.1975; 0.5070 0.2352 0.2128; 0.3349 0.1809 0.4444; 0.5345 0.4033 0.4364; 0.3345 0.9967 0.6908; 0.5073 0.2463 0.6911; 0.3197 0.1612 0.9354; 0.5001 0.4351 0.9324; 0.3424 0.4643 0.1902; 0.5016 0.7796 0.1720; 0.3579 0.6758 0.4419; 0.5067 0.9186 0.4412; 0.3271 0.5005 0.7043; 0.5013 0.7539 0.6996; 0.3425 0.6584 0.9630; 0.4981 0.9176 0.9338; 0.6714 0.9964 0.1973; 0.8323 0.2270 0.1817; 0.6744 0.1590 0.4460; 0.8305 0.4122 0.4734; 0.6679 0.9952 0.6866; 0.8340 0.2443 0.6922; 0.6870 0.1487 0.9263; 0.8017 0.3975 0.9344; 0.6492 0.4891 0.1740; 0.8552 0.7630 0.1865; 0.6662 0.6674 0.4673; 0.8385 0.9142 0.4412; 0.6691 0.5051 0.6967; 0.8314 0.7551 0.6925; 0.6623 0.6701 0.9412; 0.8400 0.9218 0.9362"}}, "run_times": ["one phase's search with PET-MAD, and its r²SCAN+rVV10 relaxations in our DFT code, 2 runs (96 atoms): 165 to 177 s each on 8 vCPUs (Intel Xeon).", "r²SCAN+rVV10 relaxations and responses to fields and strains, for 1 phase, in our DFT code (96 atoms): 981 s on 16 vCPUs (AMD EPYC).", "the phases relaxed again in r²SCAN, in our DFT code, with steps from PET-MAD (96 atoms): 36 s on 8 vCPUs (AMD EPYC).", "r²SCAN relaxations and responses to fields and strains, for 1 phase, in our DFT code (96 atoms): 476 s on 16 vCPUs (AMD EPYC).", "the phases relaxed again in PBEsol, in our DFT code, with steps from PET-MAD (96 atoms): 48 s on 8 vCPUs (Intel Xeon).", "PBEsol relaxations and responses to fields and strains, for 1 phase, in our DFT code (96 atoms): 399 s on 16 vCPUs (Intel Xeon 6975P-C).", "the phases relaxed again in LDA, in our DFT code, with steps from PET-MAD (96 atoms): 178 s on 8 vCPUs (Intel Xeon).", "LDA relaxations and responses to fields and strains, for 1 phase, in our DFT code (96 atoms): 251 s on 16 vCPUs (AMD EPYC).", "HSE06 relaxations and responses to fields and strains, for 1 phase, in our DFT code (96 atoms): 9,412 s on 16 vCPUs (AMD EPYC)."]}